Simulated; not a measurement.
{"material": "amorphous Ga₀.₈Y₀.₂O₁.₅ on 4H-SiC", "family": "amorphous insulators on GaN and silicon carbide", "design": {"channel": "4H-SiC", "host": "Ga", "guest": "Y", "share": 0.2, "nitrogen": 0}, "what": "one periodic stack of amorphous Ga₀.₈Y₀.₂O₁.₅ and 4H-SiC(0001), with two interfaces", "formula": "Ga35Y9C120H24O78Si120", "method": "Quenched from the melt with the learned potential PET-MAD, and partly relaxed in r²SCAN with the channel's inner planes held. The barriers use this stack's line-up, HSE06 edges for the channel, and dielectric-dependent PBE0 edges for the vibrating glass. The channel is two mirrored halves, whose backs are capped with hydrogen and face each other across a gap.", "check_against_measurements": {"summary": "Barriers for holes were compared with 18 photoemission values from three groups, mostly of simple oxides on GaN. A change of insulator within one group's values was 0.63 eV off, against 1.03 eV for predicting no change, but among the metal oxides alone it was hardly better than predicting no change. Barriers for electrons failed the same check (1.6 eV off, no better than no change), and oxynitrides, the interface's own dipole and the other properties are unchecked.", "properties": {"barrier for holes": {"bar": "missed, with an error in a change of 0.63 eV, where 0.5 was allowed and predicting no change gives 1.03", "least_change_taken_as_resolved": "0.65 eV"}}, "failed": {"barrier for electrons": "an error in a change of 1.63 eV, against a bar of 0.50 and 1.60 for predicting no change"}}, "known_limit": "Against 12 measured cases on GaN and SiC, ten of this method's conduction edges were within about 0.8 eV, as often high as low. MgO's was about 3 eV too low, and that of an oxide of Al and Ti 1.5 eV too high. So a change in the barrier for electrons between insulators was no better than predicting none.", "caveats": ["By our own rule, a cell is partly crystallised if its cations' strongest Bragg peak is over half a perfect crystal's. Glassy ones have 0.15 to 0.4 of it, and some lie between.", "The hybrid's gaps of these glasses can miss those of real films by about 2 eV either way. Silica's is 9.9 eV against a measured 8.9 (Afanas'ev and Stesmans, 2000), and MgO's barriers on GaN are 2.3 eV for holes and 0.1 for electrons, against a measured 1.2 and 2.8 (Supardan and colleagues, 2019)."], "quench_ps": 13.8, "partly_crystallised": false, "strongest_bragg_peak_of_the_cations": 0.205, "barriers_ev": {"electrons": -0.683, "holes": 2.453}, "r2scan_gap_at_one_k_point_ev": 2.237, "largest_force_left_ev_angstrom": 0.068, "structure_from_learned_potential": {"lattice_angstrom": [[9.228, 5.328, 0.0], [-9.228, 5.328, 0.0], [0.0, 0.0, 45.023]], "sites_fractional": [["Si", 0.999, 0.5004, 0.6072], ["Si", 0.1653, 0.8318, 0.6081], ["Si", 0.9994, 0.0006, 0.6096], ["Si", 0.1678, 0.3367, 0.6092], ["Si", 0.3359, 0.6714, 0.6064], ["Si", 0.3324, 0.1701, 0.6089], ["Si", 0.5026, 0.5043, 0.6081], ["Si", 0.6712, 0.84, 0.609], ["Si", 0.5, 0.0038, 0.6088], ["Si", 0.6655, 0.3334, 0.6079], ["Si", 0.8309, 0.6647, 0.6098], ["Si", 0.8359, 0.1696, 0.6109], ["C", 0.1658, 0.6669, 0.5937], ["C", 0.3318, 0.0017, 0.5952], ["C", 0.1656, 0.1678, 0.5951], ["C", 0.3349, 0.5025, 0.5944], ["C", 0.5037, 0.8387, 0.5945], ["C", 0.4994, 0.3349, 0.5946], ["C", 0.6686, 0.6707, 0.5951], ["C", 0.8364, 0.0046, 0.595], ["C", 0.6681, 0.1679, 0.5951], ["C", 0.832, 0.5002, 0.5945], ["C", 0.9984, 0.8325, 0.5955], ["C", 0.0007, 0.3348, 0.5952], ["Si", 0.1662, 0.6665, 0.5522], ["Si", 0.333, 0.0005, 0.553], ["Si", 0.1662, 0.1666, 0.5531], ["Si", 0.3335, 0.5, 0.5526], ["Si", 0.5012, 0.8346, 0.5527], ["Si", 0.4996, 0.3333, 0.5527], ["Si", 0.6672, 0.6675, 0.553], ["Si", 0.834, 0.0011, 0.5532], ["Si", 0.6672, 0.1667, 0.5531], ["Si", 0.8329, 0.5, 0.5526], ["Si", 0.9993, 0.8331, 0.5532], ["Si", 0.9998, 0.333, 0.5531], ["C", 0.1667, 0.5, 0.5389], ["C", 0.3333, 0.8333, 0.5389], ["C", 0.1667, 1.0, 0.5389], ["C", 0.3333, 0.3333, 0.5389], ["C", 0.5, 0.6667, 0.5389], ["C", 0.5, 0.1667, 0.5389], ["C", 0.6667, 0.5, 0.5389], ["C", 0.8333, 0.8333, 0.5389], ["C", 0.6667, 1.0, 0.5389], ["C", 0.8333, 0.3333, 0.5389], ["C", 0.0, 0.6667, 0.5389], ["C", 0.0, 0.1667, 0.5389], ["Si", 0.1667, 0.5, 0.4968], ["Si", 0.3333, 0.8333, 0.4968], ["Si", 0.1667, 1.0, 0.4968], ["Si", 0.3333, 0.3333, 0.4968], ["Si", 0.5, 0.6667, 0.4968], ["Si", 0.5, 0.1667, 0.4968], ["Si", 0.6667, 0.5, 0.4968], ["Si", 0.8333, 0.8333, 0.4968], ["Si", 0.6667, 1.0, 0.4968], ["Si", 0.8333, 0.3333, 0.4968], ["Si", 0.0, 0.6667, 0.4968], ["Si", 0.0, 0.1667, 0.4968], ["C", 0.1667, 0.6667, 0.4828], ["C", 0.3333, 0.0, 0.4828], ["C", 0.1667, 0.1667, 0.4828], ["C", 0.3333, 0.5, 0.4828], ["C", 0.5, 0.8333, 0.4828], ["C", 0.5, 0.3333, 0.4828], ["C", 0.6667, 0.6667, 0.4828], ["C", 0.8333, 0.0, 0.4828], ["C", 0.6667, 0.1667, 0.4828], ["C", 0.8333, 0.5, 0.4828], ["C", 0.0, 0.8333, 0.4828], ["C", 0.0, 0.3333, 0.4828], ["Si", 0.1667, 0.6667, 0.4409], ["Si", 0.3333, 0.0, 0.4409], ["Si", 0.1667, 0.1667, 0.4409], ["Si", 0.3333, 0.5, 0.4409], ["Si", 0.5, 0.8333, 0.4409], ["Si", 0.5, 0.3333, 0.4409], ["Si", 0.6667, 0.6667, 0.4409], ["Si", 0.8333, 0.0, 0.4409], ["Si", 0.6667, 0.1667, 0.4409], ["Si", 0.8333, 0.5, 0.4409], ["Si", 0.0, 0.8333, 0.4409], ["Si", 0.0, 0.3333, 0.4409], ["C", 1.0, 0.5, 0.427], ["C", 0.1667, 0.8333, 0.427], ["C", 0.0, 0.0, 0.427], ["C", 0.1667, 0.3333, 0.427], ["C", 0.3333, 0.6667, 0.427], ["C", 0.3333, 0.1667, 0.427], ["C", 0.5, 0.5, 0.427], ["C", 0.6667, 0.8333, 0.427], ["C", 0.5, 1.0, 0.427], ["C", 0.6667, 0.3333, 0.427], ["C", 0.8333, 0.6667, 0.427], ["C", 0.8333, 0.1667, 0.427], ["Si", 1.0, 0.5, 0.385], ["Si", 0.1667, 0.8333, 0.385], ["Si", 0.0, 0.0, 0.385], ["Si", 0.1667, 0.3333, 0.385], ["Si", 0.3333, 0.6667, 0.385], ["Si", 0.3333, 0.1667, 0.385], ["Si", 0.5, 0.5, 0.385], ["Si", 0.6667, 0.8333, 0.385], ["Si", 0.5, 1.0, 0.385], ["Si", 0.6667, 0.3333, 0.385], ["Si", 0.8333, 0.6667, 0.385], ["Si", 0.8333, 0.1667, 0.385], ["C", 0.1667, 0.6667, 0.371], ["C", 0.3333, 0.0, 0.371], ["C", 0.1667, 0.1667, 0.371], ["C", 0.3333, 0.5, 0.371], ["C", 0.5, 0.8333, 0.371], ["C", 0.5, 0.3333, 0.371], ["C", 0.6667, 0.6667, 0.371], ["C", 0.8333, 0.0, 0.371], ["C", 0.6667, 0.1667, 0.371], ["C", 0.8333, 0.5, 0.371], ["C", 0.0, 0.8333, 0.371], ["C", 0.0, 0.3333, 0.371], ["H", 0.1667, 0.6667, 0.3472], ["H", 0.3333, 0.0, 0.3472], ["H", 0.1667, 0.1667, 0.3472], ["H", 0.3333, 0.5, 0.3472], ["H", 0.5, 0.8333, 0.3472], ["H", 0.5, 0.3333, 0.3472], ["H", 0.6667, 0.6667, 0.3472], ["H", 0.8333, 0.0, 0.3472], ["H", 0.6667, 0.1667, 0.3472], ["H", 0.8333, 0.5, 0.3472], ["H", 0.0, 0.8333, 0.3472], ["H", 0.0, 0.3333, 0.3472], ["Si", 0.9983, 0.5002, 0.9995], ["Si", 0.165, 0.835, 0.0009], ["Si", 0.9985, 0.0024, 0.9997], ["Si", 0.1654, 0.3354, 0.0007], ["Si", 0.3316, 0.6691, 0.0005], ["Si", 0.333, 0.169, 0.9999], ["Si", 0.4999, 0.5017, 0.9993], ["Si", 0.664, 0.8337, 0.0], ["Si", 0.4995, 0.0015, 0.001], ["Si", 0.6675, 0.3327, 0.0001], ["Si", 0.8297, 0.6677, 0.9986], ["Si", 0.8338, 0.1682, 0.0005], ["C", 0.164, 0.6669, 0.0141], ["C", 0.3326, 0.0024, 0.0144], ["C", 0.1663, 0.1685, 0.0139], ["C", 0.3333, 0.5019, 0.0135], ["C", 0.4979, 0.8343, 0.0142], ["C", 0.5005, 0.335, 0.0133], ["C", 0.6645, 0.6667, 0.014], ["C", 0.8321, 0.0011, 0.0137], ["C", 0.6669, 0.1668, 0.0144], ["C", 0.8326, 0.5017, 0.0131], ["C", 0.9973, 0.8343, 0.0132], ["C", 0.9992, 0.3347, 0.0145], ["Si", 0.166, 0.6664, 0.0559], ["Si", 0.3331, 0.0006, 0.0561], ["Si", 0.1666, 0.1668, 0.0559], ["Si", 0.3335, 0.5004, 0.0558], ["Si", 0.4996, 0.8334, 0.056], ["Si", 0.5003, 0.3338, 0.0556], ["Si", 0.6663, 0.6664, 0.0557], ["Si", 0.8332, 0.0001, 0.0558], ["Si", 0.6669, 0.1666, 0.0561], ["Si", 0.8333, 0.5005, 0.0555], ["Si", 0.9992, 0.8334, 0.0556], ["Si", 0.9999, 0.3336, 0.0561], ["C", 0.1667, 0.5, 0.0698], ["C", 0.3333, 0.8333, 0.0698], ["C", 0.1667, 1.0, 0.0698], ["C", 0.3333, 0.3333, 0.0698], ["C", 0.5, 0.6667, 0.0698], ["C", 0.5, 0.1667, 0.0698], ["C", 0.6667, 0.5, 0.0698], ["C", 0.8333, 0.8333, 0.0698], ["C", 0.6667, 1.0, 0.0698], ["C", 0.8333, 0.3333, 0.0698], ["C", 0.0, 0.6667, 0.0698], ["C", 0.0, 0.1667, 0.0698], ["Si", 0.1667, 0.5, 0.1118], ["Si", 0.3333, 0.8333, 0.1118], ["Si", 0.1667, 1.0, 0.1118], ["Si", 0.3333, 0.3333, 0.1118], ["Si", 0.5, 0.6667, 0.1118], ["Si", 0.5, 0.1667, 0.1118], ["Si", 0.6667, 0.5, 0.1118], ["Si", 0.8333, 0.8333, 0.1118], ["Si", 0.6667, 1.0, 0.1118], ["Si", 0.8333, 0.3333, 0.1118], ["Si", 0.0, 0.6667, 0.1118], ["Si", 0.0, 0.1667, 0.1118], ["C", 0.1667, 0.6667, 0.1259], ["C", 0.3333, 0.0, 0.1259], ["C", 0.1667, 0.1667, 0.1259], ["C", 0.3333, 0.5, 0.1259], ["C", 0.5, 0.8333, 0.1259], ["C", 0.5, 0.3333, 0.1259], ["C", 0.6667, 0.6667, 0.1259], ["C", 0.8333, 0.0, 0.1259], ["C", 0.6667, 0.1667, 0.1259], ["C", 0.8333, 0.5, 0.1259], ["C", 0.0, 0.8333, 0.1259], ["C", 0.0, 0.3333, 0.1259], ["Si", 0.1667, 0.6667, 0.1678], ["Si", 0.3333, 0.0, 0.1678], ["Si", 0.1667, 0.1667, 0.1678], ["Si", 0.3333, 0.5, 0.1678], ["Si", 0.5, 0.8333, 0.1678], ["Si", 0.5, 0.3333, 0.1678], ["Si", 0.6667, 0.6667, 0.1678], ["Si", 0.8333, 0.0, 0.1678], ["Si", 0.6667, 0.1667, 0.1678], ["Si", 0.8333, 0.5, 0.1678], ["Si", 0.0, 0.8333, 0.1678], ["Si", 0.0, 0.3333, 0.1678], ["C", 1.0, 0.5, 0.1816], ["C", 0.1667, 0.8333, 0.1816], ["C", 0.0, 0.0, 0.1816], ["C", 0.1667, 0.3333, 0.1816], ["C", 0.3333, 0.6667, 0.1816], ["C", 0.3333, 0.1667, 0.1816], ["C", 0.5, 0.5, 0.1816], ["C", 0.6667, 0.8333, 0.1816], ["C", 0.5, 1.0, 0.1816], ["C", 0.6667, 0.3333, 0.1816], ["C", 0.8333, 0.6667, 0.1816], ["C", 0.8333, 0.1667, 0.1816], ["Si", 1.0, 0.5, 0.2237], ["Si", 0.1667, 0.8333, 0.2237], ["Si", 0.0, 0.0, 0.2237], ["Si", 0.1667, 0.3333, 0.2237], ["Si", 0.3333, 0.6667, 0.2237], ["Si", 0.3333, 0.1667, 0.2237], ["Si", 0.5, 0.5, 0.2237], ["Si", 0.6667, 0.8333, 0.2237], ["Si", 0.5, 1.0, 0.2237], ["Si", 0.6667, 0.3333, 0.2237], ["Si", 0.8333, 0.6667, 0.2237], ["Si", 0.8333, 0.1667, 0.2237], ["C", 0.1667, 0.6667, 0.2377], ["C", 0.3333, 0.0, 0.2377], ["C", 0.1667, 0.1667, 0.2377], ["C", 0.3333, 0.5, 0.2377], ["C", 0.5, 0.8333, 0.2377], ["C", 0.5, 0.3333, 0.2377], ["C", 0.6667, 0.6667, 0.2377], ["C", 0.8333, 0.0, 0.2377], ["C", 0.6667, 0.1667, 0.2377], ["C", 0.8333, 0.5, 0.2377], ["C", 0.0, 0.8333, 0.2377], ["C", 0.0, 0.3333, 0.2377], ["H", 0.1667, 0.6667, 0.2615], ["H", 0.3333, 0.0, 0.2615], ["H", 0.1667, 0.1667, 0.2615], ["H", 0.3333, 0.5, 0.2615], ["H", 0.5, 0.8333, 0.2615], ["H", 0.5, 0.3333, 0.2615], ["H", 0.6667, 0.6667, 0.2615], ["H", 0.8333, 0.0, 0.2615], ["H", 0.6667, 0.1667, 0.2615], ["H", 0.8333, 0.5, 0.2615], ["H", 0.0, 0.8333, 0.2615], ["H", 0.0, 0.3333, 0.2615], ["Ga", 0.345, 0.3452, 0.9343], ["O", 0.0136, 0.7344, 0.7607], ["O", 0.8196, 0.44, 0.7557], ["Ga", 0.8316, 0.3579, 0.834], ["Ga", 0.5838, 0.2954, 0.8836], ["Ga", 0.8538, 0.7432, 0.7848], ["Y", 0.1485, 0.9834, 0.9291], ["O", 0.8766, 0.0394, 0.7038], ["O", 0.1619, 0.1317, 0.8457], ["O", 0.2835, 0.3474, 0.7518], ["Y", 0.0586, 0.2666, 0.8782], ["O", 0.9975, 0.868, 0.8935], ["O", 0.6698, 0.7283, 0.9054], ["O", 0.0873, 0.0497, 0.769], ["Y", 0.0664, 0.1862, 0.7351], ["O", 0.1716, 0.8424, 0.9647], ["O", 0.7798, 0.7198, 0.7461], ["Y", 0.4072, 0.9424, 0.8335], ["O", 0.3271, 0.943, 0.7711], ["O", 0.1832, 0.5323, 0.8637], ["Ga", 0.8351, 0.4945, 0.668], ["Ga", 0.8315, 0.3225, 0.9393], ["O", 0.9982, 0.9912, 0.6461], ["Ga", 0.3127, 0.331, 0.6662], ["O", 0.0229, 0.8623, 0.8108], ["O", 0.9901, 0.5069, 0.8125], ["Ga", 0.6663, 0.6801, 0.9452], ["Ga", 0.6224, 0.5156, 0.837], ["O", 0.4813, 0.3053, 0.9163], ["O", 0.7474, 0.566, 0.804], ["Ga", 0.3272, 0.8403, 0.9434], ["O", 0.2066, 0.3863, 0.8116], ["O", 0.3295, 0.9254, 0.7013], ["Ga", 0.3583, 0.2496, 0.8423], ["O", 0.4951, 0.0102, 0.6453], ["Ga", 0.8412, 0.8971, 0.6734], ["O", 0.1868, 0.8423, 0.8554], ["O", 0.3569, 0.9953, 0.9187], ["O", 0.4959, 0.223, 0.7024], ["O", 0.7285, 0.429, 0.8571], ["O", 0.3143, 0.488, 0.9161], ["Y", 0.9654, 0.0753, 0.8098], ["Ga", 0.1696, 0.5124, 0.9375], ["O", 0.3341, 0.6887, 0.6421], ["O", 0.7777, 0.3222, 0.6917], ["O", 0.0041, 0.016, 0.9632], ["O", 0.9678, 0.8529, 0.6966], ["Ga", 0.3975, 0.317, 0.7238], ["O", 0.729, 0.531, 0.6989], ["O", 0.1641, 0.3392, 0.964], ["O", 0.2637, 0.6355, 0.6941], ["O", 0.6095, 0.1547, 0.7493], ["O", 0.8169, 0.6688, 0.9625], ["Ga", 0.8359, 0.8955, 0.8904], ["Ga", 0.5072, 0.1646, 0.9385], ["O", 0.1593, 0.5742, 0.7555], ["Ga", 0.362, 0.4396, 0.7863], ["O", 0.5911, 0.6742, 0.8394], ["O", 0.5015, 0.5048, 0.9621], ["O", 0.9984, 0.5107, 0.6444], ["Ga", 0.6038, 0.5804, 0.6801], ["Ga", 0.1487, 0.9217, 0.7765], ["Y", 0.1886, 0.9883, 0.6788], ["O", 0.9111, 0.244, 0.842], ["O", 0.1676, 0.1958, 0.9169], ["Ga", 0.8962, 0.6893, 0.7196], ["O", 0.1751, 0.3431, 0.6452], ["Ga", 0.0544, 0.9112, 0.8528], ["O", 0.6368, 0.0498, 0.6948], ["Ga", 0.6766, 0.3362, 0.7248], ["Ga", 0.4445, 0.9999, 0.7337], ["O", 0.6787, 0.234, 0.9112], ["Ga", 0.9956, 0.1663, 0.9405], ["Ga", 0.8451, 0.1875, 0.6879], ["O", 0.0027, 0.3528, 0.9181], ["O", 0.6868, 0.2613, 0.8053], ["Y", 0.4828, 0.8292, 0.6795], ["O", 0.498, 0.4983, 0.6446], ["O", 0.8822, 0.9374, 0.8505], ["O", 0.2221, 0.1908, 0.7006], ["O", 0.5882, 0.9555, 0.8053], ["O", 0.4939, 0.0008, 0.9645], ["O", 0.321, 0.6737, 0.9639], ["O", 0.8627, 0.1244, 0.7688], ["Ga", 0.1728, 0.5318, 0.8226], ["O", 0.8881, 0.0734, 0.906], ["O", 0.2895, 0.7194, 0.8082], ["Ga", 0.2226, 0.7184, 0.8773], ["O", 0.9955, 0.4892, 0.9629], ["O", 0.5552, 0.3819, 0.7492], ["O", 0.6538, 0.7612, 0.6955], ["O", 0.4236, 0.8093, 0.868], ["O", 0.4853, 0.8442, 0.7409], ["O", 0.6576, 0.8264, 0.9642], ["Ga", 0.9936, 0.5575, 0.7733], ["Ga", 0.1043, 0.5211, 0.7157], ["O", 0.4649, 0.4192, 0.8647], ["O", 0.2033, 0.6869, 0.917], ["O", 0.8401, 0.1739, 0.6467], ["O", 0.0149, 0.3286, 0.7098], ["O", 0.4656, 0.6429, 0.7805], ["O", 0.8174, 0.6455, 0.6462], ["O", 0.6675, 0.3348, 0.6446], ["O", 0.4582, 0.1572, 0.8547], ["O", 0.4684, 0.3653, 0.8079], ["O", 0.6715, 0.3153, 0.9638], ["Ga", 0.1645, 0.6607, 0.6632], ["O", 0.8454, 0.1775, 0.9635], ["Ga", 0.5832, 0.1703, 0.672], ["Ga", 0.6985, 0.1241, 0.7813], ["Ga", 0.6499, 0.3897, 0.783], ["O", 0.3297, 0.1779, 0.6457], ["O", 0.7752, 0.8645, 0.7906], ["Y", 0.4551, 0.6257, 0.8802], ["Y", 0.7165, 0.8814, 0.7395], ["Ga", 0.5961, 0.7833, 0.8081], ["O", 0.0025, 0.6091, 0.6983], ["Ga", 0.3453, 0.7286, 0.7686], ["O", 0.4244, 0.4579, 0.6966], ["O", 0.3383, 0.1761, 0.9633], ["O", 0.1638, 0.8196, 0.6449], ["O", 0.6789, 0.8503, 0.6452]]}, "structure_after_r2scan": {"lattice_angstrom": [[9.228, 5.328, 0.0], [-9.228, 5.328, 0.0], [0.0, 0.0, 45.023]], "sites_fractional": [["Si", 0.9985, 0.4984, 0.6071], ["Si", 0.1653, 0.8302, 0.6081], ["Si", 0.9993, 0.9988, 0.6097], ["Si", 0.1674, 0.3349, 0.6092], ["Si", 0.3355, 0.669, 0.6064], ["Si", 0.3315, 0.1681, 0.6088], ["Si", 0.5017, 0.5019, 0.6081], ["Si", 0.6706, 0.8374, 0.6089], ["Si", 0.4987, 0.0013, 0.6088], ["Si", 0.6651, 0.3312, 0.6078], ["Si", 0.8304, 0.6624, 0.6097], ["Si", 0.8352, 0.1672, 0.6105], ["C", 0.1656, 0.6653, 0.5938], ["C", 0.3313, 0.0001, 0.5953], ["C", 0.1651, 0.1664, 0.5952], ["C", 0.3346, 0.5007, 0.5944], ["C", 0.5031, 0.8367, 0.5947], ["C", 0.4994, 0.3332, 0.5947], ["C", 0.6679, 0.6685, 0.5951], ["C", 0.8358, 0.0022, 0.5951], ["C", 0.6671, 0.1656, 0.5952], ["C", 0.8318, 0.4983, 0.5945], ["C", 0.9983, 0.8308, 0.5956], ["C", 0.0003, 0.333, 0.5952], ["Si", 0.1661, 0.6663, 0.5522], ["Si", 0.3328, 0.0002, 0.553], ["Si", 0.166, 0.1663, 0.5531], ["Si", 0.3335, 0.4998, 0.5527], ["Si", 0.5013, 0.8345, 0.5527], ["Si", 0.4996, 0.333, 0.5528], ["Si", 0.6671, 0.6671, 0.553], ["Si", 0.834, 0.0007, 0.5532], ["Si", 0.6669, 0.1661, 0.5531], ["Si", 0.8329, 0.4997, 0.5526], ["Si", 0.9993, 0.8327, 0.5532], ["Si", 0.9999, 0.3327, 0.553], ["C", 0.1667, 0.5, 0.5389], ["C", 0.3333, 0.8333, 0.5389], ["C", 0.1667, 1.0, 0.5389], ["C", 0.3333, 0.3333, 0.5389], ["C", 0.5, 0.6667, 0.5389], ["C", 0.5, 0.1667, 0.5389], ["C", 0.6667, 0.5, 0.5389], ["C", 0.8333, 0.8333, 0.5389], ["C", 0.6667, 1.0, 0.5389], ["C", 0.8333, 0.3333, 0.5389], ["C", 0.0, 0.6667, 0.5389], ["C", 0.0, 0.1667, 0.5389], ["Si", 0.1667, 0.5, 0.4968], ["Si", 0.3333, 0.8333, 0.4968], ["Si", 0.1667, 1.0, 0.4968], ["Si", 0.3333, 0.3333, 0.4968], ["Si", 0.5, 0.6667, 0.4968], ["Si", 0.5, 0.1667, 0.4968], ["Si", 0.6667, 0.5, 0.4968], ["Si", 0.8333, 0.8333, 0.4968], ["Si", 0.6667, 1.0, 0.4968], ["Si", 0.8333, 0.3333, 0.4968], ["Si", 0.0, 0.6667, 0.4968], ["Si", 0.0, 0.1667, 0.4968], ["C", 0.1667, 0.6667, 0.4828], ["C", 0.3333, 0.0, 0.4828], ["C", 0.1667, 0.1667, 0.4828], ["C", 0.3333, 0.5, 0.4828], ["C", 0.5, 0.8333, 0.4828], ["C", 0.5, 0.3333, 0.4828], ["C", 0.6667, 0.6667, 0.4828], ["C", 0.8333, 0.0, 0.4828], ["C", 0.6667, 0.1667, 0.4828], ["C", 0.8333, 0.5, 0.4828], ["C", 0.0, 0.8333, 0.4828], ["C", 0.0, 0.3333, 0.4828], ["Si", 0.1667, 0.6667, 0.4409], ["Si", 0.3333, 0.0, 0.4409], ["Si", 0.1667, 0.1667, 0.4409], ["Si", 0.3333, 0.5, 0.4409], ["Si", 0.5, 0.8333, 0.4409], ["Si", 0.5, 0.3333, 0.4409], ["Si", 0.6667, 0.6667, 0.4409], ["Si", 0.8333, 0.0, 0.4409], ["Si", 0.6667, 0.1667, 0.4409], ["Si", 0.8333, 0.5, 0.4409], ["Si", 0.0, 0.8333, 0.4409], ["Si", 0.0, 0.3333, 0.4409], ["C", 1.0, 0.5, 0.427], ["C", 0.1667, 0.8333, 0.427], ["C", 0.0, 0.0, 0.427], ["C", 0.1667, 0.3333, 0.427], ["C", 0.3333, 0.6667, 0.427], ["C", 0.3333, 0.1667, 0.427], ["C", 0.5, 0.5, 0.427], ["C", 0.6667, 0.8333, 0.427], ["C", 0.5, 1.0, 0.427], ["C", 0.6667, 0.3333, 0.427], ["C", 0.8333, 0.6667, 0.427], ["C", 0.8333, 0.1667, 0.427], ["Si", 1.0, 0.5, 0.385], ["Si", 0.1667, 0.8333, 0.385], ["Si", 0.0, 0.0, 0.385], ["Si", 0.1667, 0.3333, 0.385], ["Si", 0.3333, 0.6667, 0.385], ["Si", 0.3333, 0.1667, 0.385], ["Si", 0.5, 0.5, 0.385], ["Si", 0.6667, 0.8333, 0.385], ["Si", 0.5, 1.0, 0.385], ["Si", 0.6667, 0.3333, 0.385], ["Si", 0.8333, 0.6667, 0.385], ["Si", 0.8333, 0.1667, 0.385], ["C", 0.1667, 0.6667, 0.371], ["C", 0.3333, 0.0, 0.371], ["C", 0.1667, 0.1667, 0.371], ["C", 0.3333, 0.5, 0.371], ["C", 0.5, 0.8333, 0.371], ["C", 0.5, 0.3333, 0.371], ["C", 0.6667, 0.6667, 0.371], ["C", 0.8333, 0.0, 0.371], ["C", 0.6667, 0.1667, 0.371], ["C", 0.8333, 0.5, 0.371], ["C", 0.0, 0.8333, 0.371], ["C", 0.0, 0.3333, 0.371], ["H", 0.1667, 0.6667, 0.3472], ["H", 0.3333, 0.0, 0.3472], ["H", 0.1667, 0.1667, 0.3472], ["H", 0.3333, 0.5, 0.3472], ["H", 0.5, 0.8333, 0.3472], ["H", 0.5, 0.3333, 0.3472], ["H", 0.6667, 0.6667, 0.3472], ["H", 0.8333, 0.0, 0.3472], ["H", 0.6667, 0.1667, 0.3472], ["H", 0.8333, 0.5, 0.3472], ["H", 0.0, 0.8333, 0.3472], ["H", 0.0, 0.3333, 0.3472], ["Si", 0.9989, 0.4985, 0.9994], ["Si", 0.166, 0.8331, 0.0008], ["Si", 0.9996, 0.0006, 0.9999], ["Si", 0.166, 0.3338, 0.0009], ["Si", 0.3322, 0.667, 0.0006], ["Si", 0.3338, 0.1674, 1.0], ["Si", 0.5006, 0.4994, 0.9995], ["Si", 0.6644, 0.832, 0.9998], ["Si", 0.5001, 0.9994, 0.0011], ["Si", 0.6683, 0.3311, 0.0], ["Si", 0.8311, 0.6664, 0.9986], ["Si", 0.8344, 0.1659, 0.0006], ["C", 0.1647, 0.6653, 0.014], ["C", 0.3332, 0.0008, 0.0143], ["C", 0.167, 0.1671, 0.0139], ["C", 0.3341, 0.5002, 0.0134], ["C", 0.4988, 0.8326, 0.0142], ["C", 0.5014, 0.3333, 0.0133], ["C", 0.6654, 0.6655, 0.0139], ["C", 0.8326, 0.999, 0.0137], ["C", 0.6676, 0.1653, 0.0143], ["C", 0.8333, 0.5003, 0.0129], ["C", 0.9986, 0.8329, 0.0131], ["C", 0.9997, 0.3333, 0.0144], ["Si", 0.1659, 0.666, 0.0559], ["Si", 0.3332, 0.0003, 0.056], ["Si", 0.1667, 0.1666, 0.0559], ["Si", 0.3337, 0.5002, 0.0558], ["Si", 0.4997, 0.8331, 0.056], ["Si", 0.5005, 0.3335, 0.0556], ["Si", 0.6663, 0.6661, 0.0557], ["Si", 0.8332, 0.9997, 0.0557], ["Si", 0.6669, 0.1663, 0.0561], ["Si", 0.8334, 0.5002, 0.0554], ["Si", 0.9994, 0.8331, 0.0555], ["Si", 0.9999, 0.3334, 0.056], ["C", 0.1667, 0.5, 0.0698], ["C", 0.3333, 0.8333, 0.0698], ["C", 0.1667, 1.0, 0.0698], ["C", 0.3333, 0.3333, 0.0698], ["C", 0.5, 0.6667, 0.0698], ["C", 0.5, 0.1667, 0.0698], ["C", 0.6667, 0.5, 0.0698], ["C", 0.8333, 0.8333, 0.0698], ["C", 0.6667, 1.0, 0.0698], ["C", 0.8333, 0.3333, 0.0698], ["C", 0.0, 0.6667, 0.0698], ["C", 0.0, 0.1667, 0.0698], ["Si", 0.1667, 0.5, 0.1118], ["Si", 0.3333, 0.8333, 0.1118], ["Si", 0.1667, 1.0, 0.1118], ["Si", 0.3333, 0.3333, 0.1118], ["Si", 0.5, 0.6667, 0.1118], ["Si", 0.5, 0.1667, 0.1118], ["Si", 0.6667, 0.5, 0.1118], ["Si", 0.8333, 0.8333, 0.1118], ["Si", 0.6667, 1.0, 0.1118], ["Si", 0.8333, 0.3333, 0.1118], ["Si", 0.0, 0.6667, 0.1118], ["Si", 0.0, 0.1667, 0.1118], ["C", 0.1667, 0.6667, 0.1259], ["C", 0.3333, 0.0, 0.1259], ["C", 0.1667, 0.1667, 0.1259], ["C", 0.3333, 0.5, 0.1259], ["C", 0.5, 0.8333, 0.1259], ["C", 0.5, 0.3333, 0.1259], ["C", 0.6667, 0.6667, 0.1259], ["C", 0.8333, 0.0, 0.1259], ["C", 0.6667, 0.1667, 0.1259], ["C", 0.8333, 0.5, 0.1259], ["C", 0.0, 0.8333, 0.1259], ["C", 0.0, 0.3333, 0.1259], ["Si", 0.1667, 0.6667, 0.1678], ["Si", 0.3333, 0.0, 0.1678], ["Si", 0.1667, 0.1667, 0.1678], ["Si", 0.3333, 0.5, 0.1678], ["Si", 0.5, 0.8333, 0.1678], ["Si", 0.5, 0.3333, 0.1678], ["Si", 0.6667, 0.6667, 0.1678], ["Si", 0.8333, 0.0, 0.1678], ["Si", 0.6667, 0.1667, 0.1678], ["Si", 0.8333, 0.5, 0.1678], ["Si", 0.0, 0.8333, 0.1678], ["Si", 0.0, 0.3333, 0.1678], ["C", 1.0, 0.5, 0.1816], ["C", 0.1667, 0.8333, 0.1816], ["C", 0.0, 0.0, 0.1816], ["C", 0.1667, 0.3333, 0.1816], ["C", 0.3333, 0.6667, 0.1816], ["C", 0.3333, 0.1667, 0.1816], ["C", 0.5, 0.5, 0.1816], ["C", 0.6667, 0.8333, 0.1816], ["C", 0.5, 1.0, 0.1816], ["C", 0.6667, 0.3333, 0.1816], ["C", 0.8333, 0.6667, 0.1816], ["C", 0.8333, 0.1667, 0.1816], ["Si", 1.0, 0.5, 0.2237], ["Si", 0.1667, 0.8333, 0.2237], ["Si", 0.0, 0.0, 0.2237], ["Si", 0.1667, 0.3333, 0.2237], ["Si", 0.3333, 0.6667, 0.2237], ["Si", 0.3333, 0.1667, 0.2237], ["Si", 0.5, 0.5, 0.2237], ["Si", 0.6667, 0.8333, 0.2237], ["Si", 0.5, 1.0, 0.2237], ["Si", 0.6667, 0.3333, 0.2237], ["Si", 0.8333, 0.6667, 0.2237], ["Si", 0.8333, 0.1667, 0.2237], ["C", 0.1667, 0.6667, 0.2377], ["C", 0.3333, 0.0, 0.2377], ["C", 0.1667, 0.1667, 0.2377], ["C", 0.3333, 0.5, 0.2377], ["C", 0.5, 0.8333, 0.2377], ["C", 0.5, 0.3333, 0.2377], ["C", 0.6667, 0.6667, 0.2377], ["C", 0.8333, 0.0, 0.2377], ["C", 0.6667, 0.1667, 0.2377], ["C", 0.8333, 0.5, 0.2377], ["C", 0.0, 0.8333, 0.2377], ["C", 0.0, 0.3333, 0.2377], ["H", 0.1667, 0.6667, 0.2615], ["H", 0.3333, 0.0, 0.2615], ["H", 0.1667, 0.1667, 0.2615], ["H", 0.3333, 0.5, 0.2615], ["H", 0.5, 0.8333, 0.2615], ["H", 0.5, 0.3333, 0.2615], ["H", 0.6667, 0.6667, 0.2615], ["H", 0.8333, 0.0, 0.2615], ["H", 0.6667, 0.1667, 0.2615], ["H", 0.8333, 0.5, 0.2615], ["H", 0.0, 0.8333, 0.2615], ["H", 0.0, 0.3333, 0.2615], ["Ga", 0.3507, 0.3389, 0.9344], ["O", 0.0169, 0.7217, 0.7618], ["O", 0.8178, 0.4228, 0.7561], ["Ga", 0.8307, 0.343, 0.8341], ["Ga", 0.5863, 0.2772, 0.884], ["Ga", 0.8508, 0.728, 0.7852], ["Y", 0.1504, 0.9787, 0.9295], ["O", 0.876, 0.0298, 0.7039], ["O", 0.1618, 0.1148, 0.8455], ["O", 0.2846, 0.3307, 0.7524], ["Y", 0.0607, 0.2572, 0.8785], ["O", 0.9989, 0.8588, 0.894], ["O", 0.6709, 0.7207, 0.9058], ["O", 0.0753, 0.0323, 0.7685], ["Y", 0.0655, 0.1782, 0.7354], ["O", 0.1732, 0.8378, 0.9644], ["O", 0.7841, 0.7117, 0.7462], ["Y", 0.4004, 0.9288, 0.8304], ["O", 0.3306, 0.9585, 0.7782], ["O", 0.1811, 0.5176, 0.8635], ["Ga", 0.8323, 0.4873, 0.6679], ["Ga", 0.8355, 0.3191, 0.94], ["O", 0.9986, 0.9892, 0.6462], ["Ga", 0.3101, 0.3256, 0.6663], ["O", 0.0154, 0.8502, 0.8115], ["O", 0.9884, 0.4898, 0.8123], ["Ga", 0.667, 0.676, 0.9458], ["Ga", 0.62, 0.4998, 0.8375], ["O", 0.4864, 0.2982, 0.9159], ["O", 0.7443, 0.5507, 0.8041], ["Ga", 0.3282, 0.8346, 0.9433], ["O", 0.2018, 0.3665, 0.8113], ["O", 0.3155, 0.9225, 0.7076], ["Ga", 0.3579, 0.2327, 0.8437], ["O", 0.4914, 0.0045, 0.6456], ["Ga", 0.8424, 0.8889, 0.6731], ["O", 0.1826, 0.8253, 0.8542], ["O", 0.3582, 0.99, 0.9186], ["O", 0.4994, 0.2225, 0.701], ["O", 0.7258, 0.4125, 0.8571], ["O", 0.3201, 0.4825, 0.9164], ["Y", 0.9612, 0.0608, 0.8102], ["Ga", 0.1742, 0.5065, 0.9378], ["O", 0.334, 0.685, 0.6422], ["O", 0.779, 0.3142, 0.692], ["O", 0.0066, 0.0129, 0.9633], ["O", 0.9678, 0.8438, 0.6959], ["Ga", 0.3985, 0.3063, 0.7234], ["O", 0.7288, 0.5243, 0.6988], ["O", 0.1648, 0.3361, 0.964], ["O", 0.2637, 0.6359, 0.6943], ["O", 0.6046, 0.1346, 0.7494], ["O", 0.82, 0.668, 0.9624], ["Ga", 0.8371, 0.887, 0.8912], ["Ga", 0.5102, 0.1585, 0.9392], ["O", 0.1533, 0.5484, 0.7546], ["Ga", 0.3605, 0.4133, 0.7876], ["O", 0.597, 0.6625, 0.8402], ["O", 0.5038, 0.5002, 0.9621], ["O", 0.9977, 0.5083, 0.6444], ["Ga", 0.6022, 0.5715, 0.6803], ["Ga", 0.1427, 0.9111, 0.7781], ["Y", 0.1908, 0.9837, 0.6793], ["O", 0.9103, 0.2295, 0.8422], ["O", 0.1724, 0.1914, 0.9167], ["Ga", 0.8967, 0.681, 0.719], ["O", 0.1743, 0.3411, 0.6453], ["Ga", 0.0526, 0.8981, 0.8534], ["O", 0.6381, 0.0408, 0.6939], ["Ga", 0.674, 0.3191, 0.7252], ["Ga", 0.4268, 0.9761, 0.7402], ["O", 0.6828, 0.2229, 0.9118], ["Ga", 0.999, 0.1632, 0.9409], ["Ga", 0.846, 0.1784, 0.6873], ["O", 0.0061, 0.3459, 0.9182], ["O", 0.686, 0.2461, 0.8057], ["Y", 0.4881, 0.8229, 0.6789], ["O", 0.4962, 0.4949, 0.6448], ["O", 0.8814, 0.9273, 0.8513], ["O", 0.2202, 0.185, 0.7005], ["O", 0.5883, 0.9405, 0.8057], ["O", 0.495, 0.9966, 0.9644], ["O", 0.3222, 0.6695, 0.9639], ["O", 0.8602, 0.1114, 0.7688], ["Ga", 0.1706, 0.5139, 0.8226], ["O", 0.8929, 0.0661, 0.9065], ["O", 0.2868, 0.6974, 0.8061], ["Ga", 0.2251, 0.7074, 0.8765], ["O", 0.9968, 0.4862, 0.9626], ["O", 0.5544, 0.3655, 0.7495], ["O", 0.6526, 0.7529, 0.6958], ["O", 0.4209, 0.7931, 0.8649], ["O", 0.4772, 0.8256, 0.7435], ["O", 0.6572, 0.8231, 0.964], ["Ga", 0.9929, 0.5425, 0.7733], ["Ga", 0.1022, 0.5105, 0.7144], ["O", 0.4579, 0.4073, 0.8642], ["O", 0.2099, 0.6805, 0.9163], ["O", 0.8384, 0.1708, 0.6463], ["O", 0.0179, 0.319, 0.7083], ["O", 0.4687, 0.6167, 0.7817], ["O", 0.8156, 0.6411, 0.6462], ["O", 0.6687, 0.3311, 0.6446], ["O", 0.4581, 0.1406, 0.8555], ["O", 0.4688, 0.3446, 0.8087], ["O", 0.6732, 0.3131, 0.9636], ["Ga", 0.1649, 0.6567, 0.6627], ["O", 0.8466, 0.1732, 0.9636], ["Ga", 0.5863, 0.1648, 0.6719], ["Ga", 0.6967, 0.1097, 0.7817], ["Ga", 0.6487, 0.3739, 0.7834], ["O", 0.3279, 0.1738, 0.6457], ["O", 0.7714, 0.8491, 0.7905], ["Y", 0.458, 0.6171, 0.8804], ["Y", 0.7176, 0.872, 0.7397], ["Ga", 0.5958, 0.7689, 0.809], ["O", 0.0002, 0.5993, 0.6986], ["Ga", 0.3432, 0.6826, 0.7679], ["O", 0.4232, 0.4504, 0.6972], ["O", 0.3401, 0.174, 0.9631], ["O", 0.1658, 0.8175, 0.6452], ["O", 0.6781, 0.8455, 0.6454]]}, "definitions": "The barrier for holes is the channel's valence edge less the insulator's, and that for electrons is the insulator's conduction edge less the channel's. By our own rule, the glass's valence edge passes over one filled level for every 20 anions, which in oxides usually puts it 0.2 to 0.7 eV under the highest, and with nitrogen can put it further. Its conduction edge passes over up to as many empty levels that are spread over fewer than ten atoms.", "run_times": ["r²SCAN and HSE06 on the channel's crystal (8 atoms): 8 s on 16 vCPUs (Intel Xeon).", "melt, quench and vibrations of the glass with PET-MAD, 6 runs (115 atoms): 2,628 to 3,649 s each on 4 vCPUs (AMD EPYC).", "r²SCAN relaxation of the glass in the DFT code, 6 runs (115 atoms): 201 to 495 s each on 16 vCPUs (AMD EPYC).", "levels of the glass in the DFT code, once with HSE06 and twice with dielectric-dependent PBE0, 6 runs (115 atoms): 337 to 720 s each on 16 vCPUs (AMD EPYC, Intel Xeon).", "melt and quench of the insulator on the channel with PET-MAD, 10 runs (290 atoms): 922 to 2,037 s each on 16 vCPUs (AMD EPYC, Intel Xeon).", "r²SCAN relaxation of the stack in the DFT code, 10 runs (386 atoms): 173 to 498 s each on 16 vCPUs (AMD EPYC, Intel Xeon)."]}